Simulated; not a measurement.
{"formula": "Rb3Mg2SnBr9", "space_group": "P-3m1", "property": "band gap", "method": {"name": "HSE06, without phonons or spin–orbit coupling, but for the values that name the coupling", "program": "dft", "known_error": "In our tests on 31 oxides and halides of Zn, Cd, Ga, In, Ge, Sn or Sb, HSE06's gap was nearly always narrower than the measured one, by 0.55 eV on average."}, "notes": ["The change that spin–orbit coupling makes to the gap is from HSE06 made self-consistent with it."], "structure": {"cell": {"a": 7.687, "c": 9.498}, "sites": [["Rb", "1a", 0, 0, 0], ["Rb", "2d", "1/3", "2/3", 0.3289], ["Mg", "2d", "1/3", "2/3", 0.8453], ["Sn", "1b", 0, 0, 0.5], ["Br", "3e", 0.5, 0, 0], ["Br", "6i", 0.1737, 0.8263, 0.6805]], "relaxed_in": "r²SCAN+rVV10", "starting_structure": "a calculated one from the Alexandria database"}, "values": {"band_gap_eV": 3.09, "gap_type": "indirect", "valence_top_at": "H", "conduction_bottom_at": "A", "least_direct_gap_eV": 3.71, "least_direct_gap_at": "M", "band_gap_with_spin_orbit_eV": 3.04, "least_direct_gap_with_spin_orbit_eV": 3.65}, "ground_state": {"method": "r²SCAN+rVV10", "program": "dft", "energy_above_hull_meV_per_atom": 44, "band_gap_eV": 2.78, "band_gap_with_spin_orbit_eV": 2.73, "magnetic_order": "none"}, "run_times": {"this_property": ["HSE06 single point with band energies, 2 runs (15 atoms): 23 s (18 k-points, bands at 2 k-points) and 24 s (9 k-points, bands at 3 k-points) on 16 vCPUs (Intel Xeon).", "HSE06+SOC single point with band energies (15 atoms, 9 k-points, bands at 3 k-points): 1.7 min on 32 vCPUs (Intel Xeon).", "Together these used 66 vCPU-minutes."]}}